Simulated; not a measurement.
{"formula": "BPI3Br3", "space_group": "Pnma", "property": "Bader charges", "method": {"name": "r²SCAN+rVV10, with Bader's analysis of the density", "program": "our DFT code", "known_error": "In our tests on over 100 crystals, our DFT code's and VASP's mean charges of an element differed by 0.01 e in the median, and by about 0.3 e at most, in perchlorates, where our DFT code's match a calculation with all the electrons."}, "notes": ["A Bader charge is not an oxidation state: in a salt it's usually smaller, and in an alloy it also counts how the atoms share the space.", "Our own script averages the atoms' charges, and gives any maximum of the density on a bond between two like atoms of a non-metal or metalloid to those atoms.", "The values leave out spin–orbit coupling.", "The remaining notes are on the crystal's structure and ground state.", "In a crystal of molecules, the gap in r²SCAN+rVV10 was typically 35 to 45% narrower than by G₀W₀ in our tests."], "structure": {"cell": {"a": 12.673, "b": 11.398, "c": 7.353}, "sites": [["B", "4c", 0.101, 0.25, 0.2447], ["P", "4c", 0.1396, 0.25, 0.5104], ["I", "4c", 0.4843, 0.25, 0.8009], ["I", "8d", 0.2417, 0.0788, 0.5893], ["Br", "4c", 0.2386, 0.25, 0.1126], ["Br", "8d", 0.0186, 0.1031, 0.2087]], "relaxed_in": "r²SCAN+rVV10", "starting_structure": "a measured one from the Crystallography Open Database"}, "values": {"mean_charges_e": {"B": 1.43, "P": 0.14, "I": 0.03, "Br": -0.55}, "mean_basin_volumes_Å3": {"B": 4.5, "P": 16.4, "I": 44.3, "Br": 37.2}}, "ground_state": {"method": "r²SCAN+rVV10", "program": "our DFT code", "energy_above_hull_meV_per_atom": 0, "magnetic_order": "none"}, "run_times": {"this_property": ["Our DFT code, r²SCAN+rVV10 single point with Bader charges (32 atoms, 54 k-points): 24 s on 16 vCPUs (AMD EPYC)."]}}